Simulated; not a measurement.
{"molecule": "Pt(CO)2(NCMe)", "what": "How (acetonitrile)dicarbonylplatinum ionises, takes up an electron and breaks into ions, in the gas", "formula": "C4H3NO2Pt", "ligands": {"CO": "carbonyl", "NCMe": "acetonitrile"}, "about": "Each species is calculated as one molecule in vacuum, in its lowest form found. Molecules are chosen to fill series, and some have never been made.", "note": "Pt(CO)2(NCMe) has 1 further Pt–C contact at a bonding distance (2.07 Å).", "series": ["The ions of Pt(CO)2L (L neutral), in the gas", "Ions by the loss of CO from Pt(CO)2L (L neutral), in the gas", "Ions by the loss of L from Pt(CO)2L (L neutral), in the gas"], "method": {"program": "PySCF 2.15.1, with density fitting. Our own code converges most of its orbitals, by direct minimisation, moves the atoms, and does some of its sums in a faster order.", "structures": "Relaxed in ωB97X-D3(BJ) and def2-TZVP (def2-SVP on C and H past 12 atoms), with core potentials beyond Kr, and with diffuse s and p functions for an anion. Differences of its forces gave the harmonic vibrations. Hirshfeld's charges and spins rest on spherical, spin-restricted Hartree–Fock atoms in their ground configurations, with fractional fillings.", "search": "A neutral's shapes, conformers and spins were searched with the learned potential OrbMol-v2, and then with DFT. Each ion was relaxed in its likely spins, first in def2-SVP, from the neutral's structure, from forms that the potential proposed and, with up to 8 atoms, from stretched and bent ones. It's the lowest form that any start reached, even if its bonds changed. Other isomers weren't searched for, and may lie lower. Anions were also given a start with an acetonitrile bound side-on. For Pt(CO)2(NCMe) the neutral was also given a start with its acetonitrile side-on, and the ions started from an earlier search's forms too. For Pt(CO)2(NCMe) and Pt(CO)(NCMe)⁻, a low form with other bonds that the search had passed over was then tried in ωB97M-V. DFT then also relaxed Pt(CO)2(NCMe)⁻ and Pt(CO)(NCMe)⁻ from the potential's forms with an acetonitrile split into CH3 and CN on the metal. DFT then also relaxed Pt(CO)2(NCMe)⁻ from the potential's forms with CN on the metal, and the acetonitrile's CH3 on a CO. No neutral had such a start, so an affinity to one of those forms includes the energy of its change of bonds. Whatever its spin, such a further form is given only if, with the shared terms, it's over 0.05 eV below the first in ωB97M-V, and below it in another functional too.", "energies": "Differences of single points on those structures, with all electrons and scalar relativity (X2C), in x2c-TZVPPall with diffuse s, p and d functions (on H, x2c-TZVPall with a diffuse s). Each electronic state is the lowest found in ωB97X-D3(BJ), and the other methods start from it. Open shells are unrestricted, and so is a singlet where that was found to lower it. The main method is ωB97M-V, whose VV10 term is added after convergence, and B2GP-PLYP is a double hybrid. Each species has the spin that is lowest in ωB97M-V, unless all three other functionals put another lower. PBE0, and r²SCAN more so, tend to spread a hole or an extra electron too widely, which makes such ions too stable. An anion counts only if it holds its electron, in ωB97M-V and at its own structure, since the energy of one that doesn't depends on the basis.", "CCSD(T)": "On BHandHLYP's determinant of the same state, in x2c-QZVPPall with diffuse s to f functions (on H, x2c-TZVPPall with diffuse s and p). The empty orbitals are cut to the natural ones with fillings over about 10⁻⁴, and MP2 adds the rest. The valence is correlated, with the outer core of groups 1 to 12 and the filled d shell of groups 13 and 14. It isn't extrapolated to a complete basis.", "shared_terms": "Every method's value includes the same spin–orbit shift, from two-component X2C with Boettger's screening, in a split-valence basis, with 30% exact and 70% non-collinear Slater exchange, whose spin part is scaled where a transition metal's spin would otherwise change. In tests that scaling itself lowered a state by up to 0.14 eV (2% of an ionisation energy), and which states had it isn't recorded. The shift can also miss much of a degenerate level's lowering, which matters most in small radicals of heavy metals. Adiabatic values and thresholds are for 0 K, with the same unscaled zero-point energies. Vertical ones have none. An affinity is positive where the anion lies below the neutral.", "neutrals_whose_search_was_refined_in_PBE0-D3(BJ)_in_dft": ["Pt(CO)2(NCMe)", "CO", "Pt(CO)2", "MeCN"]}, "checks_against_measurements": ["On 24 measured vertical ionisation energies of transition metals' compounds (d⁰ and d¹⁰ halides and oxides, metallocenes and two carbonyls), ωB97M-V is off by a mean of 0.22 eV (2.3%), which passes the limit of 5% that was set beforehand, as do its trends. It had no case like this one, so this counts as unchecked.", "On 23 measured adiabatic ionisation energies of transition metals' compounds (small oxides, carbonyls, Cp compounds and three monofluorides), ωB97M-V is off by a mean of 0.22 eV (2.9%), which passes the limit of 5% that was set beforehand, as do its trends. It had no case like this one, so this counts as unchecked.", "On 36 measured adiabatic electron affinities of transition metals' compounds (mostly oxides and carbonyls, with only two halides), ωB97M-V is off by a mean of 0.20 eV (9.8%), which passes the limit of 12% that was set beforehand, as do its trends. It had no case like this one, so this counts as unchecked.", "On 14 measured vertical detachment energies (two thirds of them of metal halides' closed-shell anions), ωB97M-V is off by a mean of 0.13 eV (2.7%), but that is too few to judge. It gave no value for 1 more. Its mean signed error is -2.0%, and its largest is 0.22 eV. Its differences between related molecules are 17% off, and 5 of the 5 that are clearly not zero have the right sign. The other methods' mean errors are PBE0-D3(BJ) 11.1% on 14, r²SCAN-D4 15.0% on 14, B2GP-PLYP-D3(BJ) 5.4% on 14, CCSD(T) 1.2% on 14.", "On 16 measured thresholds of dissociative ionisation (of halomethanes, three hydrides and three carbonyls), ωB97M-V is off by a mean of 0.25 eV (2.1%), which passes the limit of 3% that was set beforehand, as do its trends. It had no case like this one, so this counts as unchecked.", "Vertical affinities and the other thresholds have no check of their own."], "check_of_the_search": "120 of these molecules, of up to 25 atoms, were drawn at random and calculated again from other starts, with twice the search. Of 63 main-group ones, 59 kept their ionisation energies and adiabatic affinity within 0.05 eV (about 0.5% of an ionisation energy), and in 1 a value changed by over 0.2 eV or only one search found the ion. Of 57 with a transition metal, 54 kept their ionisation energies and adiabatic affinity within 0.05 eV (about 0.5% of an ionisation energy), and in none a value changed by over 0.2 eV or only one search found the ion.", "check_in_a_second_code": "Psi4 1.11 repeated ωB97M-V's single points for 56 small molecules drawn at random, from its own first guess and with no search for the electronic state. Of 99 adiabatic ionisation energies and affinities, 88 agree within 0.02 eV (about 0.2% of an ionisation energy, or 1% of an affinity), and 9 differ by over 0.1 eV. In 8 of those Psi4's total energies are the higher, as they would be if it stopped in a higher state. The median difference is 0.3 meV. ", "doubts": ["Some of these results are doubtful; see the notes after them."], "ionisation": {"vertical_ionisation_energy": {"eV": {"ωB97M-V": 8.85, "PBE0-D3(BJ)": 8.92, "r²SCAN-D4": 8.94, "B2GP-PLYP-D3(BJ)": 9.1, "CCSD(T)": 8.91}, "agreement": "They agree on its sign, and span 0.25 eV (3% of ωB97M-V's).", "of_which_eV": {"spin–orbit": -0.04}}, "adiabatic_ionisation_energy": {"the_ion_is": "rearranged", "eV": {"ωB97M-V": 7.17, "PBE0-D3(BJ)": 7.32, "r²SCAN-D4": 7.45, "B2GP-PLYP-D3(BJ)": 7.41, "CCSD(T)": 7.27}, "agreement": "They agree on its sign, and span 0.28 eV (4% of ωB97M-V's).", "of_which_eV": {"zero-point": 0.0, "spin–orbit": 0.0}}, "the_ion's_relaxation_from_the_neutral's_structure_in_ωB97M-V_eV": -1.73, "the_orbital_that_is_emptied_in_ωB97M-V": {"percent_on": {"Pt 5d": 38, "N 2p": 23, "C 2s": 14, "C 2p": 13, "beyond the free atoms' filled and partly filled shells": 5}, "rms_radius_Å": 1.8, "without_that_electron_it_is_a": "doublet"}, "notes": ["Pt(CO)2(NCMe)⁺ has 1 stretched or broken Pt–C bond (3.20 Å).", "A spectrum is unlikely to show the adiabatic value, since that form is so unlike the neutral, and a barrier may lie between them."]}, "attachment": {"vertical_electron_affinity": {"eV": {"ωB97M-V": 0.11, "PBE0-D3(BJ)": 0.31, "r²SCAN-D4": 0.38, "B2GP-PLYP-D3(BJ)": 0.17, "CCSD(T)": 0.14}, "agreement": "They agree on its sign, and span 0.27 eV (245% of ωB97M-V's).", "of_which_eV": {"spin–orbit": 0.02}}, "adiabatic_electron_affinity": {"the_ion_is": "rearranged", "eV": {"ωB97M-V": 1.45, "PBE0-D3(BJ)": 1.5, "r²SCAN-D4": 1.61, "B2GP-PLYP-D3(BJ)": 1.41, "CCSD(T)": 1.52}, "agreement": "They agree on its sign, and span 0.20 eV (14% of ωB97M-V's).", "of_which_eV": {"zero-point": 0.08, "spin–orbit": 0.03}}, "anion's_vertical_detachment_energy": {"the_ion_is": "rearranged", "eV": {"ωB97M-V": 1.79, "PBE0-D3(BJ)": 2.03, "r²SCAN-D4": 2.11, "B2GP-PLYP-D3(BJ)": 1.81, "CCSD(T)": 1.75}, "agreement": "They agree on its sign, and span 0.36 eV (20% of ωB97M-V's).", "of_which_eV": {"spin–orbit": 0.01}}, "the_ion's_relaxation_from_the_neutral's_structure_in_ωB97M-V_eV": -1.25, "the_extra_electron's_orbital_in_the_relaxed_anion_in_ωB97M-V": {"percent_on": {"C 2p": 60, "O 2p": 24, "beyond the free atoms' filled and partly filled shells": 10}, "rms_radius_Å": 2.4, "without_that_electron_it_is_a": "singlet"}, "notes": ["Pt(CO)2(NCMe)⁻ has 1 stretched or broken Pt–N bond (3.20 Å), 1 stretched or broken C–C bond (4.16 Å) and 1 new Pt–C contact at a bonding distance (2.12 Å).", "A spectrum is unlikely to show the adiabatic value, since that form is so unlike the neutral, and a barrier may lie between them.", "In ωB97M-V a doublet form of Pt(CO)2(NCMe)⁻ with no acetonitrile split, in loosely held pieces, lies 0.58 eV higher at 0 K, and gives an affinity of 0.87 eV."]}, "breaking": {"a_threshold_is": "The least energy that an electron has to bring, for two parts at rest in their lowest forms. An ion can appear later than that, since no barrier or rate of breaking is calculated, and attachment happens only at the molecule's resonances, which aren't calculated either. A negative threshold means that the step gives out energy. To break a bond into neutrals or an ion pair, an electron usually has to excite the molecule first, which can take several eV more than the energy given. Only the breaks that are listed were calculated, and another, such as one within a ligand or the loss of H2 or HX, may need less.", "breaks": [{"parts": [{"species": "Pt(CO)(NCMe)", "name": "(acetonitrile)(carbonyl)platinum", "spins": {"Pt(CO)(NCMe)": "singlet", "Pt(CO)(NCMe)⁺": "doublet", "Pt(CO)(NCMe)⁻": "doublet"}, "in_ωB97M-V_eV": {"adiabatic ionisation energy": 7.5, "adiabatic electron affinity, to Pt(CO)(NCMe)⁻ (rearranged)": 1.43}, "notes": ["Pt(CO)(NCMe)⁻ has 1 stretched or broken Pt–N bond (3.20 Å), 1 stretched or broken C–C bond (2.98 Å) and 2 new Pt–C contacts at a bonding distance (2.04, 2.12 Å).", "In ωB97M-V a doublet form of Pt(CO)(NCMe)⁻ with no acetonitrile split lies 0.94 eV higher at 0 K, and gives an affinity of 0.49 eV."]}, {"species": "CO", "name": "carbon monoxide", "spins": {"CO": "singlet", "CO⁺": "doublet"}, "in_ωB97M-V_eV": {"adiabatic ionisation energy": 14.21}, "notes": ["No form of CO⁻ was found that holds its electron and lies less than 1 eV above CO, in ωB97X-D3(BJ) and without zero-point energy."]}], "thresholds": [{"bond dissociation energy at 0 K": "Pt(CO)2(NCMe) → Pt(CO)(NCMe) + CO", "eV": {"ωB97M-V": 0.69, "PBE0-D3(BJ)": 0.88, "r²SCAN-D4": 1.01, "B2GP-PLYP-D3(BJ)": 0.69, "CCSD(T)": 0.53}, "agreement": "They agree on its sign, and span 0.48 eV (70% of ωB97M-V's).", "of_which_eV": {"zero-point": -0.06, "spin–orbit": 0.11}}, {"dissociative ionisation": "e⁻ + Pt(CO)2(NCMe) → Pt(CO)(NCMe)⁺ + CO + 2 e⁻", "eV": {"ωB97M-V": 8.19, "PBE0-D3(BJ)": 8.65, "r²SCAN-D4": 9.05, "B2GP-PLYP-D3(BJ)": 8.7, "CCSD(T)": 8.49}, "agreement": "They agree on its sign, and span 0.86 eV (11% of ωB97M-V's).", "of_which_eV": {"zero-point": -0.05, "spin–orbit": 0.01}, "dissociation_energy_of_Pt(CO)2(NCMe)⁺_into_these_in_ωB97M-V_eV": 1.02}, {"dissociative ionisation": "e⁻ + Pt(CO)2(NCMe) → Pt(CO)(NCMe) + CO⁺ + 2 e⁻", "eV": {"ωB97M-V": 14.9, "PBE0-D3(BJ)": 14.86, "r²SCAN-D4": 14.85, "B2GP-PLYP-D3(BJ)": 14.71, "CCSD(T)": 14.53}, "agreement": "They agree on its sign, and span 0.37 eV (2% of ωB97M-V's).", "of_which_eV": {"zero-point": -0.06, "spin–orbit": 0.11}, "dissociation_energy_of_Pt(CO)2(NCMe)⁺_into_these_in_ωB97M-V_eV": 7.73}, {"dissociative attachment": "e⁻ + Pt(CO)2(NCMe) → Pt(CO)(NCMe)⁻ (rearranged) + CO", "eV": {"ωB97M-V": -0.75, "PBE0-D3(BJ)": -0.46, "r²SCAN-D4": -0.51, "B2GP-PLYP-D3(BJ)": -0.62, "CCSD(T)": -0.84}, "agreement": "They agree on its sign, and span 0.38 eV (51% of ωB97M-V's).", "of_which_eV": {"zero-point": -0.18, "spin–orbit": 0.02}, "dissociation_energy_of_Pt(CO)2(NCMe)⁻_into_these_in_ωB97M-V_eV": 0.7}, {"ion pair": "e⁻ + Pt(CO)2(NCMe) → Pt(CO)(NCMe)⁻ (rearranged) + CO⁺ + e⁻", "eV": {"ωB97M-V": 13.47, "PBE0-D3(BJ)": 13.52, "r²SCAN-D4": 13.33, "B2GP-PLYP-D3(BJ)": 13.41, "CCSD(T)": 13.16}, "agreement": "They agree on its sign, and span 0.36 eV (3% of ωB97M-V's).", "of_which_eV": {"zero-point": -0.17, "spin–orbit": 0.02}}]}, {"parts": [{"species": "Pt(CO)2", "name": "dicarbonylplatinum", "spins": {"Pt(CO)2": "singlet", "Pt(CO)2⁺": "doublet", "Pt(CO)2⁻": "doublet"}, "in_ωB97M-V_eV": {"adiabatic ionisation energy": 8.71, "adiabatic electron affinity": 0.83}}, {"species": "MeCN", "name": "acetonitrile", "spins": {"MeCN": "singlet", "MeCN⁺": "doublet"}, "in_ωB97M-V_eV": {"adiabatic ionisation energy": 11.86}, "notes": ["No form of MeCN⁻ was found that holds its electron and lies less than 1 eV above MeCN, in ωB97X-D3(BJ) and without zero-point energy."]}], "thresholds": [{"bond dissociation energy at 0 K": "Pt(CO)2(NCMe) → Pt(CO)2 + MeCN", "eV": {"ωB97M-V": 0.43, "PBE0-D3(BJ)": 0.54, "r²SCAN-D4": 0.65, "B2GP-PLYP-D3(BJ)": 0.45, "CCSD(T)": 0.33}, "agreement": "They agree on its sign, and span 0.32 eV (74% of ωB97M-V's).", "of_which_eV": {"zero-point": -0.05, "spin–orbit": 0.11}}, {"dissociative ionisation": "e⁻ + Pt(CO)2(NCMe) → Pt(CO)2⁺ + MeCN + 2 e⁻", "eV": {"ωB97M-V": 9.14, "PBE0-D3(BJ)": 9.55, "r²SCAN-D4": 9.95, "B2GP-PLYP-D3(BJ)": 9.62, "CCSD(T)": 9.41}, "agreement": "They agree on its sign, and span 0.81 eV (9% of ωB97M-V's).", "of_which_eV": {"zero-point": -0.03, "spin–orbit": 0.04}, "dissociation_energy_of_Pt(CO)2(NCMe)⁺_into_these_in_ωB97M-V_eV": 1.97}, {"dissociative ionisation": "e⁻ + Pt(CO)2(NCMe) → Pt(CO)2 + MeCN⁺ + 2 e⁻", "eV": {"ωB97M-V": 12.29, "PBE0-D3(BJ)": 12.33, "r²SCAN-D4": 12.32, "B2GP-PLYP-D3(BJ)": 12.52, "CCSD(T)": 12.47}, "agreement": "They agree on its sign, and span 0.23 eV (2% of ωB97M-V's).", "of_which_eV": {"zero-point": -0.19, "spin–orbit": 0.11}, "dissociation_energy_of_Pt(CO)2(NCMe)⁺_into_these_in_ωB97M-V_eV": 5.13}, {"dissociative attachment": "e⁻ + Pt(CO)2(NCMe) → Pt(CO)2⁻ + MeCN", "eV": {"ωB97M-V": -0.4, "PBE0-D3(BJ)": -0.52, "r²SCAN-D4": -0.54, "B2GP-PLYP-D3(BJ)": -0.43, "CCSD(T)": -0.52}, "agreement": "They agree on its sign, and span 0.14 eV (35% of ωB97M-V's).", "of_which_eV": {"zero-point": -0.07, "spin–orbit": 0.04}, "dissociation_energy_of_Pt(CO)2(NCMe)⁻_into_these_in_ωB97M-V_eV": 1.05}, {"ion pair": "e⁻ + Pt(CO)2(NCMe) → Pt(CO)2⁻ + MeCN⁺ + e⁻", "eV": {"ωB97M-V": 11.47, "PBE0-D3(BJ)": 11.27, "r²SCAN-D4": 11.13, "B2GP-PLYP-D3(BJ)": 11.64, "CCSD(T)": 11.62}, "agreement": "They agree on its sign, and span 0.51 eV (4% of ωB97M-V's).", "of_which_eV": {"zero-point": -0.21, "spin–orbit": 0.04}}]}], "notes": ["In ωB97M-V the lowest dissociative ionisation here is e⁻ + Pt(CO)2(NCMe) → Pt(CO)(NCMe)⁺ + CO + 2 e⁻, at 8.19 eV. It's the lowest in the other methods too.", "In ωB97M-V the lowest dissociative attachment here is e⁻ + Pt(CO)2(NCMe) → Pt(CO)(NCMe)⁻ (rearranged) + CO, at -0.75 eV. Another is lower in PBE0-D3(BJ) and r²SCAN-D4.", "Of the thresholds given, the lowest whose ion keeps its own bonds is e⁻ + Pt(CO)2(NCMe) → Pt(CO)2⁻ + MeCN, at -0.40 eV."]}, "structures": [{"species": "Pt(CO)2(NCMe)", "spin": "singlet", "in_ωB97X-D3(BJ)": {"parts": [{"part": "Pt", "count": 1, "Hirshfeld_charge_e": 0.22}, {"part": "CO", "count": 1, "distances_Å": {"Pt–C": 1.901}, "Hirshfeld_charge_e": -0.05}, {"part": "CO", "count": 1, "distances_Å": {"Pt–C": 1.974}, "Hirshfeld_charge_e": 0.0}, {"part": "NCMe", "count": 1, "distances_Å": {"Pt–N": 2.133}, "Hirshfeld_charge_e": -0.17}], "angles_degrees": {"C–Pt–C": [107], "C–Pt–N": [107, 146]}, "zero_point_energy_eV": 1.721, "atoms_Å": "Pt 0.000 0.000 0.000; C -1.419 -0.324 -1.222; O -2.275 -0.493 -1.951; C -0.187 1.867 0.612; O -0.337 2.942 0.932; C 1.345 -3.039 -0.208; C 1.228 -1.643 0.272; N 1.711 -0.800 0.990; H 2.209 -3.525 0.248; H 0.436 -3.585 0.045; H 1.449 -3.041 -1.294"}}, {"species": "Pt(CO)2(NCMe)⁺", "spin": "doublet", "⟨S²⟩_in_ωB97M-V": 0.75, "starts_relaxed": {"by the learned potential": 26, "by DFT": 4}, "in_ωB97X-D3(BJ)": {"parts": [{"part": "Pt", "count": 1, "Hirshfeld_charge_e": 0.39, "Hirshfeld_spin": 0.73}, {"part": "CO", "count": 1, "distances_Å": {"Pt–C": 1.921}, "Hirshfeld_charge_e": 0.13, "Hirshfeld_spin": 0.1}, {"part": "CO", "count": 1, "distances_Å": {"Pt–C": 1.995}, "Hirshfeld_charge_e": 0.16, "Hirshfeld_spin": 0.12}, {"part": "NCMe", "count": 1, "distances_Å": {"Pt–N": 2.056}, "Hirshfeld_charge_e": 0.32, "Hirshfeld_spin": 0.06}], "angles_degrees": {"C–Pt–C": [97], "C–Pt–N": [99, 163]}, "zero_point_energy_eV": 1.718, "atoms_Å": "Pt 0.000 0.000 0.000; C -1.477 0.878 -0.860; O -2.350 1.419 -1.314; C -0.170 0.897 1.774; O -0.336 1.446 2.738; C 3.664 -2.746 0.818; C 2.521 -1.882 0.577; N 1.621 -1.204 0.384; H 4.537 -2.332 0.309; H 3.854 -2.802 1.891; H 3.448 -3.742 0.428"}}, {"species": "Pt(CO)2(NCMe)⁻", "spin": "doublet", "⟨S²⟩_in_ωB97M-V": 0.77, "starts_relaxed": {"by the learned potential": 26, "by DFT": 10}, "in_ωB97X-D3(BJ)": {"parts": [{"part": "Pt", "count": 1, "Hirshfeld_charge_e": 0.21, "Hirshfeld_spin": 0.14}, {"part": "CO", "count": 2, "distances_Å": {"Pt–C": 1.902}, "Hirshfeld_charge_e": -0.19, "Hirshfeld_spin": 0.39}, {"part": "NCMe", "count": 1, "distances_Å": {"Pt–N": 3.203}, "Hirshfeld_charge_e": -0.83, "Hirshfeld_spin": 0.09}], "angles_degrees": {"C–Pt–C": [175], "C–Pt–N": [92]}, "zero_point_energy_eV": 1.639, "atoms_Å": "Pt 0.000 0.000 0.000; C 0.632 1.590 -0.831; O 1.161 2.434 -1.420; C -0.562 -1.536 0.972; O -0.749 -2.567 1.463; C 1.616 0.169 1.361; C -1.461 -0.255 -1.408; N -2.292 -0.397 -2.202; H 1.325 0.793 2.210; H 1.922 -0.806 1.750; H 2.492 0.625 0.893"}}], "notes_on_the_results": {"doubts": ["ωB97M-V is 0.37 eV from CCSD(T) for e⁻ + Pt(CO)2(NCMe) → Pt(CO)(NCMe) + CO⁺ + 2 e⁻, so the main value is unsure."]}, "run_times": ["ωB97X-D3(BJ) relaxations of a neutral species, with its vibrations, and its single points in four functionals and with spin–orbit coupling, and its ions at that structure, its Hartree–Fock orbitals and its dipole in small fields, in PySCF, 3 runs (9 to 11 atoms): 546 to 1,531 s each on 8 vCPUs (AMD EPYC, Intel Xeon).", "CCSD(T) in a quadruple-zeta basis, in PySCF, 8 runs (11 atoms): 727 to 12,469 s each on 32 vCPUs (AMD EPYC, Intel Xeon).", "search over the ions' shapes, conformers and spins, with the learned potential OrbMol-v2, 4 runs (5 to 11 atoms): 21 to 53 s each on 4 vCPUs (AMD EPYC, Intel Xeon).", "ωB97X-D3(BJ) relaxations of a cation, with its vibrations, and its single points in four functionals and with spin–orbit coupling, in PySCF, 2 runs (9 to 11 atoms): 642 to 1,899 s each on 8 vCPUs (Intel Xeon).", "ωB97X-D3(BJ) relaxations of an anion, with its vibrations, and its single points in four functionals and with spin–orbit coupling, in PySCF, 5 runs (9 to 11 atoms): 955 to 2,958 s each on 8 vCPUs (AMD EPYC, Intel Xeon).", "search over shapes, conformers and spins, with the learned potential OrbMol-v2 (9 atoms): 22 s on 4 vCPUs (AMD EPYC).", "CCSD(T) in a quadruple-zeta basis, in PySCF, 13 runs (5 to 9 atoms): 146 to 6,004 s each on 16 vCPUs (AMD EPYC, Intel Xeon).", "ωB97X-D3(BJ) relaxations of an anion, with its vibrations, and its single points in four functionals and with spin–orbit coupling, in PySCF, 3 runs (5 to 9 atoms): 628 to 718 s each on 4 vCPUs (AMD EPYC, Intel Xeon).", "ωB97X-D3(BJ) relaxations of a neutral species, with its vibrations, and its single points in four functionals and with spin–orbit coupling, and its ions at that structure, its Hartree–Fock orbitals and its dipole in small fields, in PySCF, 3 runs (2 to 6 atoms): 21 to 701 s each on 4 vCPUs (AMD EPYC).", "CCSD(T) in a quadruple-zeta basis, in PySCF, 4 runs (2 to 6 atoms): 7 to 49 s each on 4 vCPUs (AMD EPYC, Intel Xeon).", "ωB97X-D3(BJ) relaxations of a cation, with its vibrations, and its single points in four functionals and with spin–orbit coupling, in PySCF, 3 runs (2 to 6 atoms): 26 to 371 s each on 4 vCPUs (AMD EPYC, Intel Xeon).", "ωB97X-D3(BJ) relaxations of an anion, in PySCF, 2 runs (2 to 6 atoms): 14 to 135 s each on 4 vCPUs (AMD EPYC)."]}